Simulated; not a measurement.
{"formula": "Ag5SF4", "space_group": "I4/m", "property": "relaxed structure and formation energy", "method": {"name": "r²SCAN", "program": "dft", "known_error": "On oxides and halides in our tests, it missed measured formation enthalpies by 0.07 eV per atom and volumes by 1% on average. Its competing phases and elements may have used any of our builds. Put on one zero, their energies agreed within 0.13 meV per atom in nine of ten, but about one magnetic run in fifty ended in another state."}, "notes": ["A learned potential took the relaxation's first steps, and DFT finished it. No distortion of lower symmetry was looked for, except any that an order of spins or orbitals brings, so the crystal may be unstable against one.", "The hull is built from a list of measured and predicted phases of these elements, in the same method. Most of those were relaxed by a learned potential and then loosely by DFT, which in a few left the potential's cell as it was.", "In our tests the cohesive energies of 22 transition metals missed by 0.4 eV per atom on average, and a compound carries its elements' errors in proportion.", "The states at the Fermi level are averaged over about 0.1 eV.", "A label such as Ag1 counts that element's sites, in the structure's order.", "The formation energy is relative to fcc Ag, orthorhombic S₈ and F₂ molecules.", "Our list of phases has no other structure of this formula, so none was compared."], "values": {"formation_energy_eV_per_atom": -0.978, "energy_above_hull_meV_per_atom": 4, "cohesive_energy_eV_per_atom": 3.06, "band_gap_eV": 0.0, "states_at_fermi_level_per_eV_per_atom": 0.48, "unenhanced_sommerfeld_coefficient_mJ_per_K2_per_mol_of_atoms": 1.12, "density_g_per_cm3": 7.08, "volume_Å3_per_atom": 15.19, "magnetic_order": "none", "dimensions_of_bonding": 3, "is_polar": false, "nearest_neighbours_Å": {"Ag–F": 2.26, "Ag–S": 2.46}, "neighbours": {"Ag1": "2 S at 2.46 Å and 4 F at 2.58 Å", "Ag2": "5 F at 2.26 to 2.62 Å and 1 S at 2.47 Å [AgF₅S octahedron, uneven bonds, angles 79 to 98°]", "S": "6 Ag (2 at 2.46 and 4 at 2.47 Å)", "F": "6 Ag at 2.26 to 2.62 Å"}, "shortest_distances_of_other_pairs_Å": {"Ag–Ag": 3.34}, "lowest_mixture_of_other_formulas": [{"formula": "Ag3SF2", "space_group": "Immm", "share_of_atoms": 0.491, "formation_energy_eV_per_atom": -0.845, "structure_is_from": "Alexandria"}, {"formula": "Ag2F", "space_group": "P-3m1", "share_of_atoms": 0.382, "formation_energy_eV_per_atom": -0.847, "structure_is_from": "the Materials Project"}, {"formula": "SF6", "space_group": "P-3m1", "share_of_atoms": 0.127, "formation_energy_eV_per_atom": -1.915, "structure_is_from": "the Materials Project"}], "energy_above_that_mixture_meV_per_atom": 4}, "structure": {"cell": {"a": 7.858, "c": 4.92}, "sites": [["Ag", "2a", 0, 0, 0], ["Ag", "8h", 0.2072, 0.3869, 0], ["S", "2b", 0, 0, 0.5], ["F", "8h", 0.073, 0.6804, 0]], "relaxed_in": "r²SCAN", "before_relaxation": {"source": "a calculated one from the Alexandria database", "space_group": "I4/m", "cell": {"a": 8.03, "c": 4.997}, "sites": [["Ag", "2a", 0, 0, 0], ["Ag", "8h", 0.2102, 0.3949, 0], ["S", "2b", 0, 0, 0.5], ["F", "8h", 0.0648, 0.6841, 0]]}}, "notes_on_the_results": {"notes": ["Through its 2 S and 4 F, Ag1 shares edges with 12 Ag, and corners with 6 Ag (Ag–S/F–Ag 168 to 180°). Through its 1 S and 5 F, Ag2 shares edges with 12 Ag, and corners with 6 Ag (Ag–F/S–Ag 162 to 180°).", "The relaxed crystal is itself among the listed phases, one from Alexandria.", "No lower state came from starting with parallel or opposed spins."]}, "run_times": {"relaxation_and_ground_state": ["The learned potential PET-MAD, first guess at the structure, which DFT may not use (10 atoms): 11 s on 4 vCPUs (AMD EPYC).", "r²SCAN single point, 9 runs (10 atoms): from 10 s (320 k-points, light settings) to 24 s (320 k-points, spin-polarised, light settings) on 4 vCPUs (AMD EPYC), summing to 2.7 min.", "r²SCAN single point, 12 runs (spin-polarised, light settings): from 10 s to 22 s (both of those: 10 atoms, 320 k-points) on 16 vCPUs (AMD EPYC), summing to 3.2 min.", "r²SCAN relaxation (10 atoms, 256 k-points, 8 steps): 13 s on 16 vCPUs (AMD EPYC).", "r²SCAN single point with band energies (10 atoms, 320 k-points, bands at 194 k-points): 11 s on 16 vCPUs (AMD EPYC).", "Together these used 70 vCPU-minutes."]}}